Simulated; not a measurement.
{"property": "binding energies and charge levels of a defect pair", "host": "silicon", "formula": "Si", "space_group": "Fd-3m", "defect": "Sn on a site of Si next to an interstitial Li", "symbol": "Sn_Si–Li_i", "method": "The defects' values and the gaps are calculated by DFT, and not measured. The main ones are the hybrid HSE06's, with r²SCAN's beside them where those were obtained. The program is the DFT code, a plane-wave PAW code, at 420 eV, with one mean-value k-point in each supercell. In every functional the cell is held at r²SCAN's lattice, and the host's sites and the distances between them are r²SCAN's. At each charge r²SCAN relaxed many starts in the small cell (sites, bonds made or broken, spins and random moves), and the best of those in the main cell. HSE06 then relaxed the best few at the charges that might be stable, with further starts where a carrier might settle on one atom. In the main cell the lowest states' energies add r²SCAN's change from that k-point to a 2×2×2 mesh. Charged cells have Kumagai and Oba's correction (Phys. Rev. B 89, 195205), by our own code, with the static permittivity. Band edges are the perfect crystal's in the same functional, a hybrid's from a coarse mesh plus r²SCAN's change to a fine one, and they aren't shifted to the measured gap. As a check of the size, r²SCAN's lowest structures were relaxed again in the large cell. There is no spin–orbit coupling, dispersion term or vibrational energy. Each run's spin is collinear and fixed. Open shells with no net spin were tried only on dangling bonds in a covalent crystal, or where some moments had turned over by themselves. Holes on separate anions were mostly tried only with parallel spins, so their net spin is undecided.", "known_error": "Against 60 measured levels of pairs, most of them in Si and none a deep one in an oxide, this method's HSE06 missed by 0.09 eV on average and by at most 0.42, so close levels or spins may be in the wrong order, and 14 of the 60 came out metastable or at or beyond a band's edge. Against 18 measured binding energies HSE06 missed by 0.21 eV on average and by at most 0.74, nearly always binding too strongly. Other functionals' values weren't checked against measurements. Levels in wide-gap oxides and nitrides are probably less sure, since they move with the share of exact exchange. The large cell moved about 95% of r²SCAN's levels and bindings by 0.09 eV or less, though it tends to move a layered host's further. Searching 61 defects again, with three times the random moves, found a lower state in HSE06 for 5 of them, by 0.2 to 0.5 eV, and at 7 of 183 stable charges.", "definitions": "The two parts are nearest neighbours of their kinds of site, and an interstitial lies beside its partner or on an atom beside it. A binding energy is the separate parts' energy less the pair's, so it's positive where they attract. At a fixed charge the parts share it in the cheapest way that their counted states allow, which may leave a hole (h⁺) or an electron (e⁻) to the crystal. At a given Fermi level each has its own stable charge, and electrons come and go at that level. A neutral defect is the lowest of its neutral state and its charged ones with their carriers given to the crystal, at the band's edge or self-trapped. Each charge has the lowest sites, shape and spin that were found for it, so a level may join states on unlike sites. Levels are thermodynamic. Stable charges, structures and unlabelled values are HSE06's. A level at or just beyond an edge is of a localised state, and may lie inside the real gap, above all where HSE06's is too narrow. Another functional's values are for the same charges, from its own valence band, and may lie outside its own gap. They're left out where no such state was obtained in it, or its lowest isn't counted. A state isn't counted if a carrier has over 30% of its weight spread on the far half of the atoms, so shallow, hydrogen-like levels are missing, and such a donor or acceptor shows as charged across the gap. Nor is one in which the host breaks down at an extreme charge, by joining its anions with more holes than the parts bring or by further atoms leaving their sites, though most that have a milder charge's shape do count, as do most pairs with v_O at +2. Such states weren't searched in full. A state's energy is its cell's less the perfect cell's, with its electrons exchanged at the valence band's top and no reservoir for its atoms. Its nearest atoms are in Å from its middle. An atom's moment is the spin in its share of the cell, which can be a neighbour's dangling bond's. A small v is a vacancy.", "notes_with_values_in_HSE06_unless_they_name_another_method": [], "band_gap_eV": {"HSE06": 1.14, "r2SCAN": 0.77}, "binding_energies": {"at_fixed_charge": [{"reaction": "Sn_Si(0) + Li_i(+1) → Sn_Si–Li_i(+1)", "binding_eV": {"HSE06": 0.06, "r2SCAN": 0.06, "r2SCAN_in_the_large_cell": 0.06}}], "by_fermi_level_in_HSE06": [{"fermi_level": "the valence band's top", "reaction": "Sn_Si(0) + Li_i(+1) → Sn_Si–Li_i(+1)", "binding_eV": {"HSE06": 0.06}}, {"fermi_level": "mid-gap", "reaction": "Sn_Si(0) + Li_i(+1) → Sn_Si–Li_i(+1)", "binding_eV": {"HSE06": 0.06}}, {"fermi_level": "the conduction band's bottom", "reaction": "Sn_Si(0) + Li_i(+1) → Sn_Si–Li_i(+1)", "binding_eV": {"HSE06": 0.06}}], "between_neutral_defects_in_HSE06": {"binding_eV": {"HSE06": 0.06}, "with_their_carriers_in_the_crystal": ["Sn_Si–Li_i(+1)", "Li_i(+1)"]}}, "stable_charges_in_HSE06": [1], "charge_transition_levels": [], "parts_alone": {"Sn_Si": {"stable_charges_in_HSE06": [0], "charge_transition_levels": []}, "Li_i": {"stable_charges_in_HSE06": [1], "charge_transition_levels": []}}, "states": [{"method": "HSE06", "charge": 1, "stable_for_fermi_levels_eV": [0.0, 1.14], "net_spin_μB": 0, "structure": "One Li lies between the sites, with 9 Si at 2.45 to 2.77 Å and 1 Sn at 2.78 Å. One Sn lies on a 4-fold site of Si, with 4 Si at 2.52 to 2.58 Å and 1 Li at 2.78 Å. Those two atoms are 2.78 Å apart.", "energy_eV": {"HSE06": -5596.845}, "of_which_Kumagai_Oba_correction_eV": 0.164, "nearest_atoms": ["Li 1.39 0.00 0.00", "Sn -1.39 0.00 0.00", "Si 2.81 -1.41 1.41", "Si 2.82 1.41 -1.41", "Si 0.09 1.49 1.49", "Si 0.10 -1.49 -1.49", "Si -2.81 1.48 -1.48", "Si -2.81 -1.48 1.48", "Si 4.15 0.00 0.00", "Si 1.43 2.77 0.00", "Si 1.43 0.00 2.77", "Si 1.43 0.00 -2.77", "Si 1.43 -2.77 0.00"], "next_state_found": {"method": "HSE06, with r²SCAN's change to the finer mesh in its energy", "higher_by_eV": {"HSE06": 0.06}, "net_spin_μB": 0, "structure": "One Sn lies on a 4-fold site of Si, with 4 Si at 2.50 to 2.57 Å and 1 Li at 2.56 Å. One Li lies between the sites, with 9 Si at 2.45 to 2.85 Å and 1 Sn at 2.56 Å. Those two atoms are 2.56 Å apart."}}], "search": {"charges_tried": [-1, 0, 1, 2, 3], "r2SCAN_relaxations_in_the_small_cell": 194, "r2SCAN_relaxations_in_the_main_cell": 6, "HSE06_relaxations": 2}, "host_crystal": {"lattice": "relaxed in r²SCAN", "primitive_cell_Å": ["0.0000 2.7221 -2.7221", "-2.7221 -2.7221 0.0000", "0.0000 2.7221 2.7221"], "atoms_Å": ["Si -2.0415 0.6805 -2.0416", "Si -0.6805 2.0416 2.0416"], "static_permittivity_in_r2SCAN_xx_yy_zz": [11.7, 11.7, 11.7], "supercells": {"small": {"atoms": 64, "nearest_image_Å": 10.9}, "main": {"atoms": 216, "nearest_image_Å": 16.3, "matrix": [[-3, -6, -3], [-3, 0, 3], [-3, 0, -3]], "k_point": [0.23, -0.23, -0.25]}, "large": {"atoms": 512, "nearest_image_Å": 21.8}}}, "run_times": ["search of many r²SCAN relaxations, four at a time, in the small cell, 8 runs (64 to 65 atoms): 371 to 769 s each on 16 vCPUs (AMD EPYC).", "r²SCAN relaxation, in the main cell, 7 runs: 70 to 185 s each on 8 vCPUs (AMD EPYC).", "HSE06 band edges, in the primitive cell (2 atoms): 7 s on 32 vCPUs (AMD EPYC).", "r²SCAN band edges, in the primitive cell, 2 runs (2 atoms): 6 to 14 s each on 32 vCPUs (AMD EPYC).", "HSE06 relaxation, in the main cell, 3 runs: 7 to 8 s each on one H100.", "r²SCAN single point, in the main cell on 2×2×2 k-points, 5 runs: 87 to 118 s each on 16 vCPUs (AMD EPYC, Intel Xeon).", "r²SCAN single point, in the main cell, 2 runs: 61 to 67 s each on 8 vCPUs (AMD EPYC).", "r²SCAN relaxation, in the large cell: 113 s on 32 vCPUs (AMD EPYC).", "r²SCAN relaxation, in the large cell: 8 s on one H100."]}